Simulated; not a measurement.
{"formula": "Ba2GaTe4", "space_group": "P2_1/m", "property": "band gap", "method": {"name": "HSE06, without phonons or spin–orbit coupling, but for the values that name the coupling", "program": "dft", "known_error": "In our tests HSE06 closed several narrow gaps, of up to 0.3 eV, and an optical one of 0.75 eV. A zero can also be false where the real crystal has a lower symmetry."}, "notes": ["The calculation keeps the crystal's symmetry, so it could miss a gap that needs orbitals or charges to order, or atoms to pair."], "values": {"band_gap_eV": 0.0, "band_gap_with_spin_orbit_eV": 0.0}, "structure": {"cell": {"a": 8.066, "b": 6.749, "c": 9.806, "beta": 107.63}, "sites": [["Ba", "2e", 0.2249, 0.25, 0.4293], ["Ba", "2e", 0.2578, 0.25, 0.9419], ["Ga", "2e", 0.7548, 0.25, 0.8107], ["Te", "2e", 0.9009, 0.25, 0.0835], ["Te", "2e", 0.92, 0.25, 0.6212], ["Te", "4f", 0.4933, 0.5095, 0.7374]], "relaxed_in": "r²SCAN+rVV10", "starting_structure": "a calculated one from the Alexandria database"}, "ground_state": {"method": "r²SCAN+rVV10", "program": "dft", "energy_above_hull_meV_per_atom": 20, "band_gap_eV": 0.0, "band_gap_with_spin_orbit_eV": 0.0, "magnetic_order": "none"}, "notes_on_the_results": {"notes": ["When HSE06 is made self-consistent with spin–orbit coupling, there is still no gap."]}, "run_times": {"this_property": ["HSE06 single point with band energies (14 atoms, 36 k-points, bands at 10 k-points): 3.0 min on 32 vCPUs (AMD EPYC).", "r²SCAN+SOC single point with band energies (14 atoms, 60 k-points, with a search for the band edges over many further k-points): 36 s on 16 vCPUs (AMD EPYC).", "HSE06+SOC single point with band energies (14 atoms, 36 k-points, bands at 2 k-points): 6.7 min on 16 vCPUs (AMD EPYC).", "r²SCAN single point (14 atoms, 24 k-points): 18 s on 4 vCPUs (AMD EPYC).", "r²SCAN single point (14 atoms, 180 k-points): 18 s on 16 vCPUs (AMD EPYC).", "r²SCAN single point with band energies (14 atoms, 100 k-points, bands at 162 k-points): 30 s on 16 vCPUs (AMD EPYC).", "Together these used 3.8 vCPU-hours."]}}